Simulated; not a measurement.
{"formula": "ZnNiAlO4", "space_group": "C2/c", "property": "a calculation that gave no result", "of": {"calculation": "magnetocrystalline anisotropy", "settings": {"functional": "r2SCAN", "self-consistent": false}}, "method": {"name": "magnetocrystalline anisotropy, for the crystal as relaxed in r²SCAN+U (U = 2.4 eV on Ni)", "program": "dft"}, "notes": ["The remaining notes are on the crystal's structure and ground state.", "In our tests on oxides, the gap in r²SCAN with a U missed measured ones by 0.5 eV on average, and was about as often too wide as too narrow.", "r²SCAN+U can choose the wrong magnetic order, or give one to a crystal that really has none.", "With a U, an order of the d orbitals can distort a crystal far more than it really does."], "caution": "The crystal's structure or ground state is in some doubt; see the notes after the results.", "structure": {"cell": {"a": 8.001, "b": 8.002, "c": 5.756, "beta": 133.04}, "sites": [["Zn", "4e", 0, 0.3816, 0.25], ["Ni", "4c", 0.25, 0.25, 0], ["Al", "4a", 0, 0, 0], ["O", "8f", 0.0113, 0.2339, 0.9935], ["O", "8f", 0.2181, 0.0119, 0.9595]], "relaxed_in": "r²SCAN+U (U = 2.4 eV on Ni)", "starting_structure": "a guess, made by putting other elements into a structure that a learned potential had relaxed, and scaling its cell"}, "ground_state": {"method": "r²SCAN+U", "program": "dft", "energy_above_hull_meV_per_atom": 0, "magnetic_order": "antiferromagnetic", "kind_of_order_is_decided_in_this_method": false}, "notes_on_the_results": {"notes": ["The anisotropy is not settled, since second variation couldn't be solved, and self-consistent runs alone aren't made for an order of so low a symmetry. The finest k-mesh has 75 points, with a smearing of 0.05 eV.", "The remaining notes are on the crystal's structure and ground state.", "The crystal's relaxation began in space group Imma with 14 atoms in the primitive cell, and didn't keep that symmetry.", "Against the structure on which the magnetic orders were first compared, the lowest one's relaxation strains the crystal by up to 3.0% and shifts atoms by up to 0.07 Å."]}, "run_times": {"this_calculation": ["r²SCAN single point with force-theorem magnetic anisotropy, stopped by an error (28 atoms, 75 k-points, spin-polarised): 3.2 min on 16 vCPUs (AMD EPYC).", "r²SCAN single point (28 atoms, 75 k-points, spin-polarised): 79 s on 16 vCPUs (AMD EPYC).", "pymatgen, Ewald sums of magnetic dipoles: 1 s on 4 vCPUs (Intel Xeon).", "Together these used 72 vCPU-minutes."]}}